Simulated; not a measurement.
{"formula": "CsCu2NiCl8", "space_group": "P-3", "property": "relaxed structure and formation energy", "method": {"name": "r²SCAN+U+rVV10 (U = 2.4 eV on Ni)", "program": "dft", "known_error": "On oxides and halides with a U in our tests, it missed measured formation enthalpies by 0.03 eV per atom and volumes by 2% on average. Its competing phases and elements may have used any of our builds. Put on one zero, their energies agreed within 0.13 meV per atom in nine of ten, but about one magnetic run in fifty ended in another state."}, "notes": ["A learned potential took the relaxation's first steps, and DFT finished it. No distortion of lower symmetry was looked for, except any that an order of spins or orbitals brings, so the crystal may be unstable against one.", "The hull is built from a list of measured and predicted phases of these elements, in the same method. Most of those were relaxed by a learned potential and then loosely by DFT, which in a few left the potential's cell as it was.", "The energies of the metals with a U, and of O₂, F₂ and Cl₂, each have a shift that is fitted to measured formation enthalpies.", "The states at the Fermi level are averaged over about 0.1 eV.", "A label such as Cl1 counts that element's sites, in the structure's order.", "The formation energy is relative to bcc Cs, fcc Cu, Ni's fitted energy and Cl₂'s fitted energy.", "Our list of phases has no other structure of this formula, so none was compared.", "r²SCAN binds monovalent Cu in halides too weakly against divalent Cu and the metal, by 0.3 to 0.5 eV for each Cu atom in our tests against measurement. So it makes the real CuCl, CuBr and CuI unstable, and halides with less Cu too stable.", "r²SCAN+U+rVV10 can choose the wrong magnetic order, or give one to a crystal that really has none."], "caution": "Some of these results are doubtful; see the notes after them.", "structure": {"cell": {"a": 6.151, "c": 8.778}, "sites": [["Cs", "1a", 0, 0, 0], ["Cu", "2d", "1/3", "2/3", 0.2931], ["Ni", "1b", 0, 0, 0.5], ["Cl", "2d", "1/3", "2/3", 0.0444], ["Cl", "6g", -0.0182, 0.3049, 0.3419]], "relaxed_in": "r²SCAN+U+rVV10 (U = 2.4 eV on Ni)", "before_relaxation": {"source": "a calculated one from the Alexandria database", "space_group": "P-3", "cell": {"a": 6.289, "c": 9.579}, "sites": [["Cs", "1a", 0, 0, 0], ["Cu", "2d", "1/3", "2/3", 0.3073], ["Ni", "1b", 0, 0, 0.5], ["Cl", "2d", "1/3", "2/3", 0.0765], ["Cl", "6g", 0.0038, 0.2966, 0.3595]]}}, "values": {"formation_energy_eV_per_atom": -0.932, "energy_above_hull_meV_per_atom": 110, "band_gap_eV": 0.0, "states_at_fermi_level_per_eV_per_atom": 0.5, "unenhanced_sommerfeld_coefficient_mJ_per_K2_per_mol_of_atoms": 1.17, "density_g_per_cm3": 3.48, "volume_Å3_per_atom": 23.97, "magnetic_order": "ferrimagnetic", "kind_of_order_is_decided_in_this_method": false, "net_moment_μB_per_formula_unit": 1.0, "dimensions_of_bonding": 3, "is_polar": false, "nearest_neighbours_Å": {"Cu–Cl": 2.18, "Ni–Cl": 2.38, "Cs–Cl": 3.57}, "neighbours": {"Cs": "12 Cl at 3.57 Å [CsCl₁₂ cuboctahedron]", "Cu": "4 Cl (1 at 2.18 and 3 at 2.24 Å) [CuCl₄, with angles of 101 and 116°]", "Ni": "6 Cl at 2.38 Å [NiCl₆ octahedron]", "Cl1": "1 Cu at 2.18 Å and 3 Cs at 3.57 Å", "Cl2": "1 Cu at 2.24 Å, 1 Ni at 2.38 Å (Cu–Cl–Ni 120°) and 1 Cs at 3.57 Å"}, "shortest_distances_of_other_pairs_Å": {"Cu–Ni": 3.99}, "lowest_mixture_of_other_formulas": [{"formula": "CuCl2", "space_group": "C2/m", "share_of_atoms": 0.417, "formation_energy_eV_per_atom": -0.73, "structure_is_from": "the Materials Project"}, {"formula": "Cs2CuCl7", "space_group": "I4/mmm", "share_of_atoms": 0.278, "formation_energy_eV_per_atom": -1.228, "structure_is_by_analogy": true}, {"formula": "NiCl2", "space_group": "R-3m", "share_of_atoms": 0.167, "formation_energy_eV_per_atom": -1.039, "structure_is_from": "the Materials Project"}, {"formula": "CsNiCl3", "space_group": "P6_3/mmc", "share_of_atoms": 0.139, "formation_energy_eV_per_atom": -1.611, "structure_is_from": "the Materials Project"}], "energy_above_that_mixture_meV_per_atom": 110}, "notes_on_the_results": {"notes": ["Through its 4 Cl, Cu shares corners with 3 Ni. Through its 6 Cl, Ni shares corners with 6 Cu. That count leaves out Cs.", "The magnetic order is undecided, since the lowest states are too close to rank with confidence.", "Occupations of the d shells' natural orbitals, out of 1 for each spin, with U = 2.4 eV on Ni: Ni, majority 1.00 × 3, 0.97 × 2 and minority 1.00 × 3, 0.20 × 2.", "The electrons with a U may settle in several states, and this is the lowest that a search found in this cell.", "The crystal comes out as a metal with its U, which suits insulators: a U favours moments, and an order of charges or orbitals that would open a gap can be missed."]}, "run_times": {"relaxation_and_ground_state": ["The learned potential PET-OMat, first guess at the structure, which DFT may not use (12 atoms): 6 s on 4 vCPUs (AMD EPYC).", "r²SCAN+U+rVV10 single point, 5 runs (12 atoms): from 13 s (18 k-points, spin-polarised, light settings) to 31 s (36 k-points, spin-polarised) on 4 vCPUs (Intel Xeon), summing to 1.7 min.", "r²SCAN+U+rVV10 single point, 21 runs (spin-polarised): from 8 s (12 atoms, 81 k-points, light settings) to 64 s (24 atoms, 192 k-points) on 16 vCPUs, summing to 9.2 min.", "r²SCAN+U+rVV10 search for the lowest filling of the orbitals, 2 runs (12 atoms, spin-polarised, light settings): 36 s (12 k-points) and 2.6 min (9 k-points) on 4 vCPUs (Intel Xeon).", "r²SCAN+U+rVV10 relaxation, 2 runs (12 atoms, spin-polarised): 17 s (144 k-points, 2 steps) and 32 s (150 k-points, 7 steps) on 16 vCPUs (Intel Xeon).", "r²SCAN+U+rVV10 single point, 4 runs (spin-polarised, light settings): from 24 s (12 atoms, 81 k-points) to 46 s (12 atoms, 144 k-points) on 16 vCPUs (Intel Xeon), summing to 2.3 min.", "r²SCAN+U+rVV10 single point with band energies, 2 runs (12 atoms, 384 k-points, spin-polarised): 55 s (bands at 187 k-points) and 64 s (bands at 25 k-points) on 16 vCPUs (Intel Xeon).", "Together these used 4.1 vCPU-hours."]}}